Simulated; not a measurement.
{"property": "binding energies and charge levels of a defect pair", "host": "β-Ga₂O₃", "formula": "Ga2O3", "space_group": "C2/m", "defect": "S on a site of O next to Zr on a site of Ga", "symbol": "S_O–Zr_Ga", "method": "The defects' values and the gaps are calculated by DFT, and not measured. The main ones are the hybrid HSE06's, with PBE0's and r²SCAN's beside them where those were obtained. The program is the DFT code, a plane-wave PAW code, at 420 eV, with one mean-value k-point in each supercell. In every functional the cell is held at r²SCAN's lattice, and the host's sites and the distances between them are r²SCAN's. At each charge r²SCAN relaxed many starts in the small cell (sites, bonds made or broken, spins and random moves), and the best of those in the main cell. HSE06 then relaxed the best few at the charges that might be stable, with further starts where a carrier might settle on one atom. PBE0, whose gap is wider, relaxed HSE06's lowest states again. Charged cells have Kumagai and Oba's correction (Phys. Rev. B 89, 195205), by our own code, with the static permittivity. Band edges are the perfect crystal's in the same functional, a hybrid's from a coarse mesh plus r²SCAN's change to a fine one, and they aren't shifted to the measured gap. As a check of the size, r²SCAN's lowest structures were relaxed again in the large cell. There is no spin–orbit coupling, dispersion term or vibrational energy. Each run's spin is collinear and fixed. Open shells with no net spin were tried only on dangling bonds in a covalent crystal, or where some moments had turned over by themselves. Holes on separate anions were mostly tried only with parallel spins, so their net spin is undecided.", "known_error": "Against 60 measured levels of pairs, most of them in Si and none a deep one in an oxide, this method's HSE06 missed by 0.09 eV on average and by at most 0.42, so close levels or spins may be in the wrong order, and 14 of the 60 came out metastable or at or beyond a band's edge. Against 18 measured binding energies HSE06 missed by 0.21 eV on average and by at most 0.74, nearly always binding too strongly. Other functionals' values weren't checked against measurements. Levels in wide-gap oxides and nitrides are probably less sure, since they move with the share of exact exchange. The large cell moved about 95% of r²SCAN's levels and bindings by 0.09 eV or less, though it tends to move a layered host's further. Searching 61 defects again, with three times the random moves, found a lower state in HSE06 for 5 of them, by 0.2 to 0.5 eV, and at 7 of 183 stable charges.", "definitions": "The two parts are nearest neighbours of their kinds of site, and an interstitial lies beside its partner or on an atom beside it. A binding energy is the separate parts' energy less the pair's, so it's positive where they attract. At a fixed charge the parts share it in the cheapest way that their counted states allow, which may leave a hole (h⁺) or an electron (e⁻) to the crystal. At a given Fermi level each has its own stable charge, and electrons come and go at that level. A neutral defect is the lowest of its neutral state and its charged ones with their carriers given to the crystal, at the band's edge or self-trapped. Each charge has the lowest sites, shape and spin that were found for it, so a level may join states on unlike sites. Levels are thermodynamic. Stable charges, structures and unlabelled values are HSE06's. A level at or just beyond an edge is of a localised state, and may lie inside the real gap, above all where HSE06's is too narrow. Another functional's values are for the same charges, from its own valence band, and may lie outside its own gap. They're left out where no such state was obtained in it, or its lowest isn't counted. A state isn't counted if a carrier has over 30% of its weight spread on the far half of the atoms, so shallow, hydrogen-like levels are missing, and such a donor or acceptor shows as charged across the gap. Nor is one in which the host breaks down at an extreme charge, by joining its anions with more holes than the parts bring or by further atoms leaving their sites, though most that have a milder charge's shape do count, as do most pairs with v_O at +2. Such states weren't searched in full. A state's energy is its cell's less the perfect cell's, with its electrons exchanged at the valence band's top and no reservoir for its atoms. Its nearest atoms are in Å from its middle. An atom's moment is the spin in its share of the cell, which can be a neighbour's dangling bond's. A small v is a vacancy.", "notes_with_values_in_HSE06_unless_they_name_another_method": ["Some of these results are doubtful; see the notes after them."], "band_gap_eV": {"HSE06": 4.18, "PBE0": 4.9, "r2SCAN": 3.03}, "binding_energies": {"at_fixed_charge": [{"reaction": "S_O(+4) + Zr_Ga(+1) → S_O–Zr_Ga(+5)", "binding_eV": {"HSE06": -1.49, "PBE0": -1.5, "r2SCAN": -1.39, "r2SCAN_in_the_large_cell": -1.31}}, {"reaction": "S_O(+2) + Zr_Ga(+1) → S_O–Zr_Ga(+3)", "binding_eV": {"HSE06": -1.08, "PBE0": -1.09, "r2SCAN": -1.03, "r2SCAN_in_the_large_cell": -1.0}}, {"reaction": "S_O(0) + Zr_Ga(+1) → S_O–Zr_Ga(+1)", "binding_eV": {"HSE06": -0.56, "PBE0": -0.57, "r2SCAN": -0.56, "r2SCAN_in_the_large_cell": -0.55}}], "by_fermi_level_in_HSE06": [{"fermi_level": "the host's own trapped hole's", "reaction": "S_O(+4) + Zr_Ga(+1) → S_O–Zr_Ga(+5)", "doubt": "Undecided, since in HSE06 it would move by -1.0 eV with the rearranged states that aren't counted.", "binding_eV": {"HSE06": -1.49}}, {"fermi_level": "mid-gap", "reaction": "S_O(0) + Zr_Ga(+1) → S_O–Zr_Ga(+1)", "binding_eV": {"HSE06": -0.56}}, {"fermi_level": "the conduction band's bottom", "reaction": "S_O(0) + Zr_Ga(+1) → S_O–Zr_Ga(+1)", "binding_eV": {"HSE06": -0.56}}], "between_neutral_defects_in_HSE06": {"binding_eV": {"HSE06": -0.56}, "with_their_carriers_in_the_crystal": ["S_O–Zr_Ga(+1)", "Zr_Ga(+1)"]}, "further_apart_in_r2SCAN": {"charge": 1, "about": "Some pairings beyond nearest neighbours, on the nearest pair's kinds of site, each relaxed once at its spin, with no search. A negative energy means that it's bound more strongly.", "pairings": [{"sites_apart_Å": 3.53, "energy_above_the_nearest_pair_eV": {"r2SCAN": -0.67}}, {"sites_apart_Å": 3.65, "energy_above_the_nearest_pair_eV": {"r2SCAN": -0.8}}, {"sites_apart_Å": 4.4, "energy_above_the_nearest_pair_eV": {"r2SCAN": -0.43}}]}}, "stable_charges_in_HSE06": [5, 3, 1], "charge_transition_levels": [{"transition": "(+5/+3)", "above_valence_band_eV": {"HSE06": 0.98, "PBE0": 1.36, "r2SCAN": 0.07, "r2SCAN_in_the_large_cell": 0.1}, "below_conduction_band_in_HSE06_eV": 3.21}, {"transition": "(+3/+1)", "above_valence_band_eV": {"HSE06": 1.29, "PBE0": 1.68, "r2SCAN": 0.4, "r2SCAN_in_the_large_cell": 0.42}, "below_conduction_band_in_HSE06_eV": 2.89}], "levels_of_metastable_charges_between": [{"transition": "(+5/+4)", "above_valence_band_eV": {"HSE06": 1.49, "r2SCAN": 0.39}, "below_conduction_band_in_HSE06_eV": 2.69}, {"transition": "(+4/+3)", "above_valence_band_eV": {"HSE06": 0.46, "r2SCAN": -0.26}, "below_conduction_band_in_HSE06_eV": 3.72}, {"transition": "(+3/+2)", "above_valence_band_eV": {"HSE06": 1.8, "r2SCAN": 0.65}, "below_conduction_band_in_HSE06_eV": 2.39}, {"transition": "(+2/+1)", "above_valence_band_eV": {"HSE06": 0.79, "r2SCAN": 0.16}, "below_conduction_band_in_HSE06_eV": 3.4}], "parts_alone": {"S_O": {"stable_charges_in_HSE06": [4, 2, 0], "charge_transition_levels": [{"transition": "(+4/+2)", "above_valence_band_eV": {"HSE06": 1.18, "PBE0": 1.57, "r2SCAN": 0.25, "r2SCAN_in_the_large_cell": 0.26}, "below_conduction_band_in_HSE06_eV": 3.0}, {"transition": "(+2/0)", "above_valence_band_eV": {"HSE06": 1.55, "PBE0": 1.94, "r2SCAN": 0.64, "r2SCAN_in_the_large_cell": 0.64}, "below_conduction_band_in_HSE06_eV": 2.63}], "levels_of_metastable_charges_between": [{"transition": "(+4/+3)", "above_valence_band_eV": {"HSE06": 1.83, "r2SCAN": 0.7}, "below_conduction_band_in_HSE06_eV": 2.35}, {"transition": "(+3/+2)", "above_valence_band_eV": {"HSE06": 0.53, "r2SCAN": -0.2}, "below_conduction_band_in_HSE06_eV": 3.65}, {"transition": "(+2/+1)", "above_valence_band_eV": {"HSE06": 2.06, "PBE0": 2.45, "r2SCAN": 0.9, "r2SCAN_in_the_large_cell": 0.9}, "below_conduction_band_in_HSE06_eV": 2.13}, {"transition": "(+1/0)", "above_valence_band_eV": {"HSE06": 1.05, "PBE0": 1.43, "r2SCAN": 0.38, "r2SCAN_in_the_large_cell": 0.38}, "below_conduction_band_in_HSE06_eV": 3.14}]}, "Zr_Ga": {"stable_charges_in_HSE06": [1], "charge_transition_levels": []}}, "states": [{"method": "HSE06", "charge": 5, "stable_for_fermi_levels_eV": [0.0, 0.98], "net_spin_μB": 0, "structure": "One S lies between the sites, with 2 O at 1.60 Å and 1 Zr at 2.75 Å. One Zr lies between the sites, with 6 O at 1.94 to 2.35 Å and 1 S at 2.75 Å. A 4-fold site of Ga is empty, 1.78 Å from the S and 1.08 Å from the Zr. A 3-fold site of O is empty, 1.18 Å from the S and 2.91 Å from the Zr. The two empty sites are 1.83 Å apart. Those two atoms are 2.75 Å apart. Of the host's other atoms, these have drawn apart: Ga–O from 1.94 to 2.74 Å and O–Ga from 1.94 to 2.72 Å.", "energy_eV": {"HSE06": -748.148}, "of_which_Kumagai_Oba_correction_eV": 4.221, "nearest_atoms": ["S 1.04 0.00 0.62", "Zr -0.76 0.00 -1.47", "O 2.06 -1.20 0.37", "O 2.07 1.19 0.35", "O -1.41 -1.62 -0.63", "O -1.41 1.62 -0.62", "O 1.18 0.00 -2.02", "Ga -0.36 1.68 2.71", "Ga -0.34 -1.68 2.73", "O -2.89 0.01 -2.36", "O -0.79 1.40 -3.36", "O -0.80 -1.39 -3.37", "O -0.45 0.02 3.82"], "next_state_found": {"method": "HSE06", "higher_by_eV": {"HSE06": 0.09}, "net_spin_μB": 0, "structure": "One S lies between the sites, with 2 O at 1.53 to 1.58 Å, 2 Ga at 2.37 to 2.43 Å and 1 Zr at 3.30 Å. One Zr lies between the sites, with 7 O at 1.94 to 2.44 Å. A 4-fold site of Ga is empty, 2.52 Å from the S and 1.02 Å from the Zr. A 3-fold site of O is empty, 1.38 Å from the S and 3.89 Å from the Zr. The two empty sites are 3.29 Å apart. Those two atoms are 3.30 Å apart. Of the host's other atoms, these have drawn apart: Ga–O from 1.94 to 2.63 Å, Ga–O from 1.94 to 2.60 Å, Ga–O from 1.94 to 3.05 Å and O–Ga from 1.94 to 2.67 Å."}}, {"method": "HSE06", "charge": 4, "stable_for_fermi_levels_eV": null, "net_spin_μB": 1, "structure": "One S lies 0.86 Å from a 3-fold site of O, with 1 O at 1.58 Å, 1 Ga at 2.54 Å and 1 Zr at 2.69 Å. One Zr lies between the sites, with 6 O at 1.94 to 2.34 Å and 1 S at 2.69 Å. A 4-fold site of Ga is empty, 1.59 Å from the S and 1.14 Å from the Zr. Those two atoms are 2.69 Å apart. Of the host's other atoms, these have drawn apart: Ga–O from 1.94 to 2.92 Å. Its largest moments, in μB, are 0.61 on S and 0.18 on O.", "energy_eV": {"HSE06": -746.656}, "of_which_Kumagai_Oba_correction_eV": 2.889}, {"method": "HSE06", "charge": 3, "stable_for_fermi_levels_eV": [0.98, 1.29], "net_spin_μB": 0, "structure": "One S lies 0.70 Å from a 3-fold site of O, with 1 O at 1.64 Å, 2 Ga at 2.28 to 2.39 Å and 1 Zr at 2.69 Å. One Zr lies on a 6-fold site of Ga, with 5 O at 1.99 to 2.15 Å and 1 S at 2.69 Å. Those two atoms are 2.69 Å apart. Of the host's other atoms, these have drawn apart: O–Ga from 1.94 to 2.96 Å.", "energy_eV": {"HSE06": -746.191}, "of_which_Kumagai_Oba_correction_eV": 1.736, "nearest_atoms": ["S 0.44 0.97 -0.82", "Zr -0.44 -0.97 0.82", "O 1.87 1.67 -1.25", "O -0.60 -2.40 2.20", "O -0.09 -2.44 -0.51", "O -2.39 -0.80 0.27", "O 1.56 -0.86 1.39", "O -0.60 0.74 2.11", "Ga -0.73 0.70 -2.76", "Ga -0.50 2.40 0.84"], "next_state_found": {"method": "HSE06", "higher_by_eV": {"HSE06": 0.04}, "net_spin_μB": 0, "structure": "One S lies 0.70 Å from a 3-fold site of O, with 1 O at 1.68 Å, 2 Ga at 2.39 to 2.70 Å and 1 Zr at 2.64 Å. One Zr lies between the sites, with 6 O at 1.95 to 2.40 Å and 1 S at 2.64 Å. A 4-fold site of Ga is empty, 1.58 Å from the S and 1.08 Å from the Zr. Those two atoms are 2.64 Å apart. Of the host's other atoms, these have drawn apart: Ga–O from 1.94 to 2.98 Å."}}, {"method": "HSE06", "charge": 2, "stable_for_fermi_levels_eV": null, "net_spin_μB": 1, "structure": "One S lies 0.40 Å from a 3-fold site of O, with 2 Ga at 2.37 to 2.38 Å, 1 Zr at 2.62 Å and 8 O at 2.89 to 3.06 Å. One Zr lies between the sites, with 6 O at 1.96 to 2.37 Å and 1 S at 2.62 Å. A 4-fold site of Ga is empty, 1.51 Å from the S and 1.12 Å from the Zr. Those two atoms are 2.62 Å apart. Its largest moments, in μB, are 0.74 on S.", "energy_eV": {"HSE06": -744.394}, "of_which_Kumagai_Oba_correction_eV": 0.897}, {"method": "HSE06", "charge": 1, "stable_for_fermi_levels_eV": [1.29, 4.18], "net_spin_μB": 0, "structure": "One S lies 0.49 Å from a 3-fold site of O, with 2 Ga at 2.19 to 2.29 Å, 1 Zr at 2.47 Å and 3 O at 2.79 to 2.83 Å. One Zr lies on a 6-fold site of Ga, with 5 O at 2.00 to 2.18 Å and 1 S at 2.47 Å. Those two atoms are 2.47 Å apart.", "energy_eV": {"HSE06": -743.606}, "of_which_Kumagai_Oba_correction_eV": 0.314, "nearest_atoms": ["S 0.48 0.86 -0.75", "Zr -0.48 -0.86 0.75", "O -2.39 -0.73 0.15", "O -0.50 -2.38 2.11", "O -0.03 -2.34 -0.59", "O -0.50 0.82 2.06", "O 1.61 -0.81 1.35", "Ga -0.54 0.78 -2.68", "Ga -0.37 2.46 0.66"], "next_state_found": {"method": "HSE06", "higher_by_eV": {"HSE06": 0.41}, "net_spin_μB": 0, "structure": "One S lies 0.39 Å from a 3-fold site of O, with 2 Ga at 2.28 to 2.29 Å, 1 Zr at 2.56 Å and 2 O at 2.94 Å. One Zr lies 0.96 Å from a 4-fold site of Ga, with 6 O at 1.96 to 2.48 Å and 1 S at 2.56 Å. Those two atoms are 2.56 Å apart."}}], "search": {"charges_tried": [-1, 0, 1, 2, 3, 4, 5, 6, 7, 8], "r2SCAN_relaxations_in_the_small_cell": 568, "r2SCAN_relaxations_in_the_main_cell": 67, "HSE06_relaxations": 34}, "host_crystal": {"lattice": "relaxed in r²SCAN", "primitive_cell_Å": ["0.0000 3.0389 0.0000", "-1.3883 0.0000 5.6397", "6.1273 -1.5195 0.0024"], "atoms_Å": ["Ga 0.7000 0.0000 1.6630", "Ga 4.0390 1.5195 3.9792", "Ga 3.9246 0.0000 1.0480", "Ga 0.8144 1.5195 4.5941", "O 1.1667 0.0000 3.4363", "O 3.5723 1.5195 2.2059", "O 2.0360 0.0000 0.3591", "O 2.7030 1.5195 5.2830", "O 5.0319 0.0000 4.2674", "O -0.2929 1.5195 1.3748"], "static_permittivity_in_r2SCAN_xx_yy_zz": [10.2, 10.4, 12.2], "supercells": {"small": {"atoms": 80, "nearest_image_Å": 9.5}, "main": {"atoms": 170, "nearest_image_Å": 12.6, "matrix": [[-2, -2, -1], [-4, 1, 0], [1, -1, -2]], "k_point": [0.23, -0.188, -0.083]}, "large": {"atoms": 340, "nearest_image_Å": 16.3}}}, "notes_on_the_results": {"notes_with_values_in_HSE06_unless_they_name_another_method": ["S_O–Zr_Ga(+5) has a charge correction of 4.2 eV, so its energy is less sure.", "S_O–Zr_Ga(+5) fits a point charge poorly, so its correction may be off by 0.2 eV, by a rough estimate.", "S_O–Zr_Ga(+5) has a state in which atoms of the host have joined or left their sites, which isn't counted, whether the host or a guest holds the further holes. It would lie under the less positive charges for a Fermi level below 1.08 eV. The state that is given lies 0.20 eV above it.", "S_O–Zr_Ga(+6) has a state in which atoms of the host have joined or left their sites, which isn't counted, whether the host or a guest holds the further holes. It would lie under the less positive charges for a Fermi level below 0.36 eV.", "S_O–Zr_Ga(+7) has a state in which atoms of the host have joined or left their sites, which isn't counted, whether the host or a guest holds the further holes. It would lie under the less positive charges for a Fermi level below 0.87 eV.", "S_O(+4) has a charge correction of 2.5 eV, so its energy is less sure.", "S_O(+4) has a state in which atoms of the host have joined or left their sites, which isn't counted, whether the host or a guest holds the further holes. It would lie under the less positive charges for a Fermi level below 1.31 eV. The state that is given lies 0.26 eV above it.", "S_O(+5) has a state in which atoms of the host have joined or left their sites, which isn't counted, whether the host or a guest holds the further holes. It would lie under the less positive charges for a Fermi level below 1.03 eV.", "S_O(+6) has a state in which atoms of the host have joined or left their sites, which isn't counted, whether the host or a guest holds the further holes. It would lie under the less positive charges for a Fermi level below 1.29 eV.", "In HSE06 the host traps a hole by itself, 0.24 eV from the band's edge, so a further one that a defect holds no more than 0.05 eV deeper isn't counted."]}, "run_times": ["search of many r²SCAN relaxations, four at a time, in the small cell, 13 runs (80 atoms): 842 to 1,845 s each on 16 vCPUs (AMD EPYC, Intel Xeon).", "r²SCAN relaxation, in the main cell, 72 runs: 52 to 421 s each on 8 vCPUs (AMD EPYC, Intel Xeon).", "HSE06 band edges, in the primitive cell (10 atoms): 16 s on 32 vCPUs (AMD EPYC).", "r²SCAN band edges, in the primitive cell, 2 runs (10 atoms): 4 to 44 s each on 32 vCPUs (AMD EPYC).", "HSE06 relaxation, in the main cell, 35 runs: 7 to 27 s each on one H100.", "r²SCAN relaxation, in the large cell: 58 s on 32 vCPUs (AMD EPYC).", "r²SCAN relaxation, in the large cell, 4 runs: 6 to 17 s each on one H100.", "PBE0 relaxation, in the main cell, 5 runs: 6 to 10 s each on one H100.", "PBE0 band edges, in the primitive cell (10 atoms): 13 s on 32 vCPUs (AMD EPYC)."]}